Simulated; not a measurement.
{"formula": "Tl2Hg3S4", "space_group": "C2/c", "property": "relaxed structure and ground state", "method": {"name": "rev-vdW-DF2", "program": "VASP 6.6.1", "in_general": "The crystal is relaxed with density functional theory in VASP, a plane-wave PAW code, using rev-vdW-DF2, a nonlocal van der Waals functional, with spin. DFT starts from a learned potential's guess (PET-MAD or PET-OMat) where that lies near the starting structure, and from the starting structure too where the guess goes far. A few collinear magnetic orders are tried wherever a moment survives, and the relaxation keeps the starting symmetry unless such an order lowers it. All this is at 0 K, for perfectly ordered crystals, without zero-point energy, spin–orbit coupling or a Hubbard U. VASP gives the energies, forces and stresses, and our own optimiser moves the atoms and the cell, with the stress corrected for the finite cutoff.", "caveats": ["Spin–orbit coupling, which is left out, may narrow this gap. In our tests on 202 insulators with thallium, pooled over methods from PBE and r²SCAN to hybrids and G₀W₀, it took 0.15 eV off the gap in the median, and up to 1.0."]}, "structure": {"cell": {"a": 11.681, "b": 6.758, "c": 13.205, "beta": 114.86}, "sites": [["Tl", "8f", 0.1766, 0.078, 0.0522], ["Hg", "4e", 0, 0.1236, 0.25], ["Hg", "8f", 0.0586, 0.3888, 0.6526], ["S", "8f", 0.0872, 0.3478, 0.4266], ["S", "8f", 0.18, 0.1137, 0.755]], "relaxed_in": "rev-vdW-DF2", "starting_structure": "a measured one from the Crystallography Open Database", "before_relaxation": {"space_group": "C2/c", "cell": {"a": 11.493, "b": 6.695, "c": 12.937, "beta": 114.98}, "sites": [["Tl", "8f", 0.174, 0.0785, 0.0494], ["Hg", "4e", 0, 0.1252, 0.25], ["Hg", "8f", 0.0616, 0.3869, 0.6522], ["S", "8f", 0.0871, 0.3527, 0.4256], ["S", "8f", 0.1787, 0.1093, 0.7566]]}}, "values": {"volume_Å3_per_atom": 26.27, "density_g_per_cm3": 8.0, "formation_energy_eV_per_atom": -0.239, "band_gap_eV": 1.41, "least_direct_gap_eV": 1.64, "magnetic_order": "none"}, "measured": ["Measured at an unlisted temperature: a = 11.493 Å, b = 6.695 Å, c = 12.937 Å and β = 114.98° (Johnsen et al., Chemistry of Materials, 2011; COD 4000817). The relaxed volume is 4.8% larger. In the measured cell, the relaxed fractional coordinates put every atom within 0.05 Å of its measured place."], "notes_on_the_results": {"notes": ["Relaxed Tl₂Hg₃S₄: space group C2/c, 18 atoms in the primitive cell, 26.27 Å³ per atom, 8.00 g/cm³", "Neighbours: Tl has 4 S at 2.96 to 3.27 Å, 1 Tl at 3.50 Å and 1 Hg at 3.61 Å [TlS₄, all to one side, with angles of 72 to 159°; 1 more S at 3.69 Å]. Hg1 has 4 S (2 at 2.60 and 2 at 2.62 Å) [HgS₄ tetrahedron, angles 105 to 113°]. Hg2 has 4 S (2 at 2.38, 1 at 3.15 and 1 at 3.16 Å, the nearest two 168° apart), 1 Hg at 3.39 Å and 1 Tl at 3.61 Å [HgS₄, with angles of 85 to 168°]. S1 has 3 Hg (1 at 2.38, 1 at 2.60 and 1 at 3.15 Å, the nearest two 96° apart) and 2 Tl at 3.08 and 3.27 Å. S2 has 3 Hg (1 at 2.38, 1 at 2.62 and 1 at 3.16 Å, the nearest two 101° apart) and 2 Tl at 2.96 and 3.17 Å.", "Formation energy: −0.239 eV per atom, from hcp Tl (space group P6_3/mmc), β-Hg (space group I4/mmm; rev-vdW-DF2 puts this form 18 meV per atom lower than α-Hg) and orthorhombic S₈ (space group Fddd).", "Magnetism: no moments survive from a start with parallel spins.", "Band gap (rev-vdW-DF2): 1.41 eV, indirect, from a point near k = (0.63, 0.44, −0.18) to Γ. The least direct gap is 1.64 eV, at Γ. Spin–orbit coupling, which is left out, may narrow this gap. In our tests on 202 insulators with thallium, pooled over methods from PBE and r²SCAN to hybrids and G₀W₀, it took 0.15 eV off the gap in the median, and up to 1.0. Here k is in the reciprocal axes of the conventional cell."]}, "run_times": {"this_calculation": ["VASP, rev-vdW-DF2 single point (18 atoms, 15 k-points, spin-polarised, light settings): 2.5 min on 32 vCPUs (AMD EPYC).", "The learned potential PET-OMat, finite-difference Hessian to precondition DFT's relaxation, 2 runs (18 atoms): 9 to 10 s each on 4 vCPUs (AMD EPYC).", "VASP, rev-vdW-DF2 relaxation, 2 runs (18 atoms): 5.1 min (15 k-points, 4 steps) and 5.4 min (50 k-points, 3 steps) on 32 vCPUs.", "VASP, rev-vdW-DF2 single point with band energies (18 atoms, 24 k-points, bands at 142 k-points): 8.2 min on 32 vCPUs (AMD EPYC).", "Together these used 11 vCPU-hours."]}}